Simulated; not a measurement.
{"formula": "Hf3VS8", "space_group": "C2/m", "property": "band gap", "method": {"name": "HSE06, without phonons or spin–orbit coupling", "program": "dft", "known_error": "In our tests on 44 magnetic insulators of 3d metals, HSE06 missed the measured gap, mostly an edge of absorption, by 0.7 eV on average, and was usually too wide."}, "notes": ["HSE06 can open a false gap in a magnetic chalcogenide, pnictide or intermetallic compound of V, Cr, Fe, Co or Ni that is really a metal, or make a real gap far too wide: in one of our tests three times the measured one.", "The remaining notes are on the crystal's structure and ground state.", "r²SCAN+rVV10 can give a metal moments that are too large, or that the real one lacks, and can choose the wrong order."], "caution": "The crystal's structure or ground state is in some doubt; see the notes after the results.", "structure": {"cell": {"a": 12.325, "b": 7.121, "c": 7.266, "beta": 124.7}, "sites": [["Hf", "2a", 0, 0, 0], ["Hf", "4e", 0.25, 0.25, 0], ["V", "2b", 0, 0.5, 0], ["S", "4i", 0.2491, 0, 0.2451], ["S", "4i", 0.26, 0, 0.7616], ["S", "8j", 0.0001, 0.2606, 0.7636]], "relaxed_in": "r²SCAN+rVV10", "starting_structure": "a calculated one from the Alexandria database"}, "values": {"band_gap_eV": 0.7, "gap_type": "direct", "valence_top_at": "Γ", "conduction_bottom_at": "Γ", "least_direct_gap_eV": 0.7}, "ground_state": {"method": "r²SCAN+rVV10", "program": "dft", "energy_above_hull_meV_per_atom": 67, "band_gap_eV": 0.0, "band_gap_with_spin_orbit_eV": 0.0, "magnetic_order": "ferromagnetic", "kind_of_order_is_decided_in_this_method": false}, "notes_on_the_results": {"notes": ["Both edges belong to the majority spin.", "The structure was relaxed as a metal's, since r²SCAN+rVV10 leaves it no gap.", "The remaining notes are on the crystal's structure and ground state.", "The crystal's structure is within 0.1 Å of space group R-3m.", "The magnetic order is undecided, since the lowest states are too close to rank with confidence.", "The ground state's bands, in r²SCAN+rVV10, touch or overlap only slightly, and that functional can close a real gap."]}, "run_times": {"this_property": ["HSE06 single point with band energies, 3 runs (12 atoms, 4×4×4 k-mesh, spin-polarised): from 2.0 min to 2.4 min (both of those: bands at 4 k-points) on 16 vCPUs (AMD EPYC), summing to 6.8 min.", "PBEsol+U single point, 6 runs (12 atoms, 2×2×2 k-mesh, spin-polarised): 8 to 15 s each on 4 vCPUs (AMD EPYC), summing to 67 s.", "PBEsol+U search for the lowest filling of the orbitals (12 atoms, 2×2×2 k-mesh, spin-polarised, light settings): 68 s on 4 vCPUs (AMD EPYC).", "Together these used 2.0 vCPU-hours."]}}